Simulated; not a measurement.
{"formula": "Ti3AuC", "space_group": "P2_1/m", "property": "optical response and colour of a metal", "method": {"name": "r²SCAN", "program": "dft", "known_error": "In our tests on 21 metals, its reflectance near 633 nm missed the measured one by 4 percentage points in the median, but by 19 to 28 in copper, TiN and AuAl₂, and in an earlier test by 38 in VN."}, "notes": ["The spectrum is that of independent particles, without local fields or spin–orbit coupling. The free electrons' damping isn't calculated, but taken as 0.1 eV. The transitions between bands are smeared by 0.1 eV, and their lifetimes, which would smooth peaks and dips, are left out.", "A reflectance is a flat surface's at normal incidence, and the colour is that of its mirror reflection in daylight. They and ε are means over polarisations. The film is free-standing and has that mean ε, and the sunlight is AM1.5G. The sphere is far smaller than the wavelength, and a value for a range is a mean over photon energy.", "r²SCAN puts the filled d bands of Au too high, so any transitions from them begin too low, in a true metal by some tenths of an eV.", "The lowest plasmon is taken as the first energy at which ε₁ rises through zero with an ε₂ under 2, or under 5 if that zero is sharp. The strongest peak of energy loss can lie far higher. Over 8 eV ε₁ often grazes zero, so the plasmon can be many eV wide, and another zero could have counted. Its energy hasn't been tested against measurement."], "values": {"unscreened_plasma_energy_of_free_electrons_eV": 2.46, "least_unscreened_plasma_energy_over_polarisations_eV": 1.45, "polarisation_of_plasmon_and_onset": "in the direction in which the crystal conducts best", "lowest_plasmon_eV": 14.7, "interband_onset_eV": null, "reflectance_percent": {"450 nm": 47, "550 nm": 53, "633 nm": 55, "650 nm": 56}, "permittivity_at_633_nm": {"ε1": -0.79, "ε2": 21}, "interband_ε2": {"0.5 eV": 59, "0.75 eV": 44, "1 eV": 42, "1.25 eV": 34, "1.5 eV": 26, "2 eV": 21, "3 eV": 13, "5 eV": 8.3}, "plasmonic_quality_−ε1/ε2_at_633_nm": 0.04, "colour_CIELAB": {"L*": 78, "a*": 0, "b*": 6, "C*": 6}, "sunlight_absorbed_by_an_opaque_piece_percent": 43, "daylight_through_a_10_nm_film_percent": 25, "width_of_hyperbolic_range_eV": 0.0, "absorption_of_a_small_sphere_in_water_um2_per_um3": {"400 to 700 nm": 16, "700 to 1350 nm": 4.6}, "mean_interband_ε2_from_800_to_2500_nm": 40}, "structure": {"cell": {"a": 6.298, "b": 3.122, "c": 7.361, "beta": 91.96}, "sites": [["Ti", "2e", 0.0923, 0.25, 0.1499], ["Ti", "2e", 0.1572, 0.25, 0.5876], ["Ti", "2e", 0.6376, 0.25, 0.1201], ["Au", "2e", 0.6206, 0.25, 0.6548], ["C", "2e", 0.1376, 0.25, 0.869]], "relaxed_in": "r²SCAN", "starting_structure": "a calculated one from the Alexandria database"}, "ground_state": {"method": "r²SCAN", "program": "dft", "energy_above_hull_meV_per_atom": 92, "magnetic_order": "none"}, "notes_on_the_results": {"notes": ["The free electrons' plasma energy is 2.46 eV (3.4 along b, 2.1 nearly perpendicular to the ab plane and 1.5 at 6° from a). The plasmon is given for light polarised in the direction in which the crystal conducts best. That polarisation's ε₁ first rises through zero at 0.68 eV, but with an ε₂ of 55 that is too damped to count as a plasmon. The lowest zero that is sharp, or has little loss, is the plasmon at 14.70 eV.", "For light polarised in the direction in which the crystal conducts best, the ε₂ of the transitions between bands is already over 1 at 0.3 eV, the lowest energy that is looked at, so no onset is given. A clear window, in which it stays under 1 just above the plasmon, is looked for only where the plasmon lies under 5 eV.", "At 633 nm, by axis, ε is −1.6 + 26i at 39° from a, −1.3 + 17i along b and 0.50 + 21i at 37° from c. Depending on the polarisation, the reflectance runs from 53 to 59%, a contrast of 6 points.", "The absorption of a small sphere of it in water has no strong, clear peak between 0.5 and 5 eV, but rises to 51 μm² per μm³ by 5 eV. The sphere's plasmon needs ε₁ near −3.5 and a small ε₂.", "From 0.99 eV to 2.99 eV, ε₁ is negative for one polarisation and positive for another, and that is the widest of several such stretches. But to count as hyperbolic it has to be larger in size than ε₂ in both, and no such range is 0.05 eV wide. Within that stretch it comes nearest at 1.18 eV, where ε is −14 + 41i along b and 12 + 35i at 4° from a.", "The remaining notes are on the crystal's structure and ground state.", "The crystal lies 92 meV per atom above another structure of this formula, one from Alexandria in space group Pm-3m."]}, "run_times": {"this_property": ["r²SCAN single point with independent-particle optics (10 atoms, 400 k-points, 200-point k-mesh for the optics, 137 bands, k·p interpolation between the k-points): 3.1 min on 4 vCPUs (Intel Xeon)."]}}